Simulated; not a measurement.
{"formula": "Cu3PS4", "space_group": "Pmn2_1", "property": "a U for most anions' p and metals' d shells, and the gap", "method": {"name": "ACBN0, starting from the crystal as relaxed in r²SCAN", "program": "Octopus 16.4; Quantum ESPRESSO 7.5", "run_in": "PBEsol+U by ACBN0", "as_run": ["Octopus calculated a U, less its J, for each shell below, from its own orbitals and occupations by ACBN0, self-consistently in PBEsol, without spin or spin–orbit coupling and with no atom moved."], "by_quantity": ["band gap: PBEsol with ACBN0's U's"], "in_general": "ACBN0 gives most anions' p shells and most metals' filled or filling d shells a U, from their Hartree–Fock energy, self-consistently in PBEsol without spin–orbit coupling. Its orbitals aren't orthogonalised, which can change gaps by 1 eV. A magnet starts from its ground state's order, and its orbitals' states aren't searched. On 67 crystals, four magnetic, our tests missed measured gaps by 0.5 eV on average, and by up to 2.4. Octopus calculates the U's and the bands, and Quantum ESPRESSO checks the gap with the same U's. Our own scripts read the gaps from them."}, "notes": ["Octopus calculated a U, less its J, for each shell below, from its own orbitals and occupations by ACBN0, self-consistently in PBEsol, without spin or spin–orbit coupling and with no atom moved.", "The band edges were sought on the k-mesh, and at the ground state's own edges and nearest valleys."], "values": {"band_gap_by_ACBN0_in_eV": 1.76, "mean_U_of_the_most_electronegative_anion's_p_shell_by_ACBN0_in_eV": 2.0}, "structure": {"cell": {"a": 7.22, "b": 6.291, "c": 6.038}, "sites": [["Cu", "2a", 0, 0.1514, 0], ["Cu", "4b", 0.2471, 0.3248, 0.4924], ["P", "2a", 0, 0.8256, 0.5027], ["S", "2a", 0, 0.1355, 0.6231], ["S", "2a", 0, 0.8213, 0.158], ["S", "4b", 0.2372, 0.668, 0.6183]], "relaxed_in": "r²SCAN", "starting_structure": "a measured one from the Crystallography Open Database"}, "notes_on_the_results": {"notes": ["Hubbard U: Cu1 3d 7.51, Cu2 3d 7.34, P 3p 0.50, S1 3p 1.97, S2 3p 1.91 and S3 3p 1.96 eV. No other shell gets one. A state counts towards a U by its share on that shell, so the U is smaller, often by half, where the shell's band mixes with another.", "Band gap: those U's give 1.76 eV (Quantum ESPRESSO, which checks it, gives 1.78 eV). It is indirect, and the least direct one is 1.84 eV. In plain PBEsol, on the same structure, the gap is 1.03 eV."]}, "run_times": {"this_calculation": ["Octopus, PBEsol ACBN0 self-consistent DFT+U ground state with a second run without U (16 atoms, 32 k-points, 36×38×44 real-space grid): 40 min on 16 vCPUs (AMD EPYC)."]}}